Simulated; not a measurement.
{"material": "NbS on Ge(001)", "family": "metallic compounds on silicon and germanium", "design": {"semiconductor": "Ge", "face": "(001)", "contact": "NbS"}, "name": "NbS on Ge(001)", "semiconductor": "Ge", "semiconductor_face": "(001)", "contact": "NbS", "contact_structure": "relaxed from COD 1539266", "contact_space_group": "P6_3/mmc", "spin": "none, so any magnetic order is left out", "terminating_element": null, "segregated_element": null, "method": "Periodic cells of alternating semiconductor and contact, each with two interfaces and its own orientation of the contact, which takes the strain. The learned potential PET-MAD chose each cell's endings and arrangement. Our DFT code then relaxed all but the semiconductor's middle in r²SCAN (PAW, 480 eV). A barrier joins r²SCAN's Fermi level to the bulk's HSE06 band edges through the electrostatic potential in that middle, with spin–orbit coupling in the valence edge. It and the interface energy are means of the cell's two interfaces. The interface energy is against the bulk semiconductor and the strained contact, whose strain energy is the learned potential's, at the chemical potentials given, which are in the middle of any range that is left free, and against the pure element for any added atoms. That with no reservoir has each cell at the potentials that favour it least, of those that the two crystals allow. A relaxation has settled once its forces are under 0.12 eV/Å and the next step promises under 0.03 eV, or once they are under 0.35 eV/Å and two steps have gained under 0.03 eV.", "check_against_measurements": {"summary": "This method failed its comparison with measurements on such contacts. Against published barriers of 12 compound contacts on Si and Ge, half of them sputtered nitrides and most with one reading, it was 0.30 eV off (root mean square). The difference between two contacts was 0.36 eV off, which is worse than the 0.26 eV of predicting none, and had the right sign in only 7 of 18 pairs that differ by 0.2 eV or more. Three of the nitrides, including the worst miss, had an amorphous layer at the interface, which the calculation lacks, but it fails without them too. SiGe and interface energies are unchecked. So these values are this method's, and aren't known to be a real contact's.", "properties": {}}, "known_limit": "In the comparison with measurements, six of the seven contacts on Ge whose electron barriers were calculated under 0.35 eV measure 0.49 to 0.60 eV. So a low calculated electron barrier on Ge, or a high one for holes, is probably not a real contact's.", "notes": ["every interface is clean and at 0 K; the search lets the outer 3 to 4 Å of each crystal mix, which for a reactive metal can take up most or all of the contact, as that may be only 11 Å thick", "the search is short and can miss the lowest arrangement, and the barriers have no image lowering or band bending", "the k-mesh is shifted to leave out the zone's centre, so states at a band's very edge aren't sampled; a negative barrier means that the Fermi level lies in the band, and its size is rough", "VASP supplied the band edges' small steps from the k-mesh to the true extrema, and the spin–orbit shift"], "electron_barrier_eV": 0.31, "hole_barrier_eV": 0.34, "hse06_band_gap_eV": 0.65, "interface_energy_J_per_m2": 0.31, "interface_energy_with_no_reservoir_J_per_m2": 1.52, "values_are": "means over the cells", "cells_without_a_result": 0, "barrier_standard_error_eV": 0.1, "barrier_standard_error_is": "from the 0.14 eV by which such a contact's cells usually scatter", "chemical_potentials_against_the_elements_eV": {"Ge": 0.0, "Nb": -1.07, "S": -1.07}, "cells": [{"contact_face": "(0001)", "contact_strains_percent": [3.3, -0.6], "area_angstrom2": 48.3, "formula": "Ge49Nb25S32", "electron_barrier_eV": 0.32, "hole_barrier_eV": 0.33, "interface_energy_J_per_m2": 0.25, "k_mesh": [6, 4, 1], "largest_force_eV_per_angstrom": 0.118, "relaxation_settled": true, "thickest_mixed_layer_angstrom": 0.2, "contact_atoms": 57, "contact_atoms_over_3.6_angstrom_from_the_semiconductors": 51, "structure_from_the_learned_potential": {"lattice_angstrom": [[4.013, 4.013, 0.0], [-8.027, 4.013, 0.0], [2.14, 0.486, 43.831]], "species": ["Nb", "Nb", "Nb", "Nb", "Nb", "S", "S", "S", "S", "S", "Ge", "Ge", "S", "Ge", "Ge", "Ge", "Ge", "Ge", "Ge", "Ge", "Ge", "Ge", "Ge", "Ge", "Ge", "Ge", "Ge", "Ge", "Ge", "Ge", "Ge", "Ge", "Ge", "Ge", "Ge", "Ge", "Ge", "Ge", "Ge", "Ge", "Ge", "Ge", "Ge", "Ge", "Ge", "Ge", "Ge", "Ge", "Ge", "Ge", "Ge", "Ge", "Ge", "Ge", "Ge", "Ge", "Ge", "Ge", "S", "Ge", "Ge", "S", "S", "S", "S", "S", "Nb", "Nb", "Nb", "Nb", "Nb", "S", "S", "S", "S", "S", "Nb", "Nb", "Nb", "Nb", "Nb", "S", "S", "S", "S", "S", "Nb", "Nb", "Nb", "Nb", "Nb", "S", "S", "S", "S", "S", "Nb", "Nb", "Nb", "Nb", "Nb", "S", "S", "S", "S", "S"], "cartesian_positions_angstrom": [[-0.782, 1.198, -15.338], [-5.312, 6.2, -15.29], [-3.162, 3.647, -15.296], [0.332, 4.698, -15.279], [-2.252, 6.982, -15.243], [-1.167, 3.196, -13.934], [-6.83, 4.851, -13.848], [-3.596, 5.564, -13.725], [2.031, 3.952, -13.681], [-4.389, 2.367, -13.665], [-4.042, 5.297, -11.332], [-3.97, 2.732, -11.297], [-0.001, 2.054, -11.153], [-2.005, 6.016, -10.04], [1.926, 1.967, -9.965], [-1.912, 2.055, -9.945], [2.017, 4.012, -8.573], [-6.083, 3.975, -8.533], [-1.941, 4.061, -8.52], [-4.014, 4.016, -7.146], [0.042, 4.025, -7.099], [3.985, 4.007, -7.096], [-4.021, 6.005, -5.685], [0.002, 2.01, -5.682], [0.01, 6.039, -5.687], [-2.007, 2.007, -4.257], [-2.007, 6.02, -4.257], [-6.02, 6.02, -4.257], [-2.007, 4.013, -2.838], [-6.02, 4.013, -2.838], [2.007, 4.013, -2.838], [0.0, 0.0, -1.419], [0.0, 4.013, -1.419], [-4.013, 4.013, -1.419], [0.0, 2.007, 0.0], [0.0, 6.02, 0.0], [-4.013, 6.02, 0.0], [-2.007, 6.02, 1.419], [2.007, 2.007, 1.419], [-2.007, 2.007, 1.419], [-6.02, 4.013, 2.838], [2.007, 4.013, 2.838], [-2.007, 4.013, 2.838], [0.0, 4.013, 4.257], [-4.013, 4.013, 4.257], [-8.027, 4.013, 4.257], [0.013, 6.029, 5.686], [-4.018, 6.019, 5.682], [-0.021, 1.998, 5.687], [-2.003, 6.049, 7.096], [-6.032, 5.978, 7.098], [-2.013, 2.008, 7.147], [1.96, 3.948, 8.519], [-1.971, 4.077, 8.536], [-6.016, 4.003, 8.572], [-4.061, 7.932, 9.941], [-3.977, 4.086, 9.97], [0.001, 4.009, 10.04], [-4.075, 6.02, 11.146], [-0.724, 1.959, 11.291], [-3.288, 2.028, 11.338], [-0.332, 2.369, 13.652], [-5.918, 3.974, 13.683], [0.476, 5.579, 13.733], [-2.816, 4.812, 13.821], [2.853, 3.165, 13.947], [-0.967, 4.221, 15.238], [1.347, 1.658, 15.276], [-1.608, 1.161, 15.3], [-4.132, 3.304, 15.291], [-3.168, 6.781, 15.327], [-4.673, 5.258, 16.944], [-1.454, 6.062, 17.02], [0.948, 3.685, 16.945], [0.134, 0.47, 17.082], [-2.244, 2.884, 17.017], [1.617, 1.954, 18.601], [-3.392, 6.524, 18.632], [-0.852, 4.253, 18.614], [-1.824, 0.958, 18.642], [-4.056, 3.443, 18.606], [-5.962, 3.979, 20.215], [-2.756, 4.776, 20.282], [-0.338, 2.372, 20.233], [2.866, 3.184, 20.324], [0.452, 5.582, 20.317], [1.425, 1.712, 21.9], [-3.244, 6.703, 21.916], [-0.971, 4.173, 21.906], [-1.594, 1.099, 21.934], [-4.126, 3.434, 21.912], [-4.653, 5.281, 23.52], [-1.456, 6.088, 23.542], [0.944, 3.666, 23.502], [0.156, 0.457, 23.622], [-2.262, 2.864, 23.584], [1.638, 1.916, 25.192], [-3.347, 6.55, 25.227], [-0.869, 4.335, 25.192], [-1.834, 0.908, 25.225], [-4.106, 3.396, 25.214], [-5.945, 3.975, 26.798], [-2.768, 4.767, 26.83], [-0.352, 2.387, 26.745], [2.887, 3.186, 26.887], [0.448, 5.583, 26.873]]}, "structure_relaxed_in_r2scan": {"lattice_angstrom": [[4.013, 4.013, 0.0], [-8.027, 4.013, 0.0], [2.314, 0.66, 43.604]], "species": ["Nb", "Nb", "Nb", "Nb", "Nb", "S", "S", "S", "S", "S", "Ge", "Ge", "S", "Ge", "Ge", "Ge", "Ge", "Ge", "Ge", "Ge", "Ge", "Ge", "Ge", "Ge", "Ge", "Ge", "Ge", "Ge", "Ge", "Ge", "Ge", "Ge", "Ge", "Ge", "Ge", "Ge", "Ge", "Ge", "Ge", "Ge", "Ge", "Ge", "Ge", "Ge", "Ge", "Ge", "Ge", "Ge", "Ge", "Ge", "Ge", "Ge", "Ge", "Ge", "Ge", "Ge", "Ge", "Ge", "S", "Ge", "Ge", "S", "S", "S", "S", "S", "Nb", "Nb", "Nb", "Nb", "Nb", "S", "S", "S", "S", "S", "Nb", "Nb", "Nb", "Nb", "Nb", "S", "S", "S", "S", "S", "Nb", "Nb", "Nb", "Nb", "Nb", "S", "S", "S", "S", "S", "Nb", "Nb", "Nb", "Nb", "Nb", "S", "S", "S", "S", "S"], "cartesian_positions_angstrom": [[-0.909, 1.211, -15.199], [-5.618, 5.922, -15.205], [-3.302, 3.476, -15.229], [0.198, 4.549, -15.193], [-2.234, 6.982, -15.16], [-1.339, 3.104, -13.775], [-7.004, 4.674, -13.655], [-3.719, 5.466, -13.735], [1.896, 3.807, -13.633], [-4.492, 2.236, -13.544], [-4.038, 5.243, -11.325], [-3.973, 2.684, -11.232], [-0.015, 2.187, -11.11], [-2.021, 6.003, -9.994], [1.923, 1.952, -9.95], [-1.91, 2.048, -9.879], [2.032, 3.991, -8.554], [-6.102, 3.974, -8.51], [-1.967, 4.053, -8.475], [-4.037, 4.014, -7.131], [0.043, 4.021, -7.09], [3.979, 4.011, -7.065], [-4.028, 6.007, -5.675], [0.0, 2.015, -5.668], [0.014, 6.034, -5.681], [-2.007, 2.007, -4.257], [-2.007, 6.02, -4.257], [-6.02, 6.02, -4.257], [-2.007, 4.013, -2.838], [-6.02, 4.013, -2.838], [2.007, 4.013, -2.838], [0.0, 0.0, -1.419], [0.0, 4.013, -1.419], [-4.013, 4.013, -1.419], [0.0, 2.007, 0.0], [0.0, 6.02, 0.0], [-4.013, 6.02, 0.0], [-2.007, 6.02, 1.419], [2.007, 2.007, 1.419], [-2.007, 2.007, 1.419], [-6.02, 4.013, 2.838], [2.007, 4.013, 2.838], [-2.007, 4.013, 2.838], [0.0, 4.013, 4.257], [-4.013, 4.013, 4.257], [-8.027, 4.013, 4.257], [0.006, 6.032, 5.671], [-4.021, 6.019, 5.665], [-0.016, 1.992, 5.675], [-2.008, 6.047, 7.064], [-6.032, 5.976, 7.078], [-2.013, 2.018, 7.121], [1.956, 3.96, 8.472], [-1.972, 4.08, 8.496], [-6.012, 3.992, 8.545], [-4.067, 7.922, 9.878], [-3.969, 4.085, 9.927], [0.002, 4.012, 9.991], [-4.126, 6.019, 11.093], [-0.714, 1.954, 11.227], [-3.273, 2.019, 11.309], [-0.274, 2.392, 13.555], [-5.866, 4.012, 13.662], [0.497, 5.641, 13.722], [-2.729, 4.889, 13.683], [2.866, 3.245, 13.792], [-0.992, 4.145, 15.173], [1.424, 1.71, 15.202], [-1.559, 1.215, 15.222], [-3.957, 3.484, 15.227], [-3.282, 6.817, 15.224], [-4.65, 5.305, 16.894], [-1.424, 6.118, 16.896], [1.01, 3.747, 16.821], [0.166, 0.534, 16.983], [-2.18, 2.925, 16.946], [1.589, 2.034, 18.541], [-3.381, 6.631, 18.532], [-0.77, 4.287, 18.546], [-1.761, 1.029, 18.536], [-3.988, 3.425, 18.516], [-5.926, 4.043, 20.096], [-2.713, 4.838, 20.139], [-0.314, 2.432, 20.146], [2.9, 3.239, 20.237], [0.492, 5.633, 20.241], [1.491, 1.789, 21.824], [-3.21, 6.707, 21.799], [-0.971, 4.274, 21.818], [-1.559, 1.114, 21.808], [-4.077, 3.508, 21.804], [-4.602, 5.341, 23.434], [-1.416, 6.158, 23.413], [0.977, 3.707, 23.38], [0.192, 0.499, 23.503], [-2.229, 2.926, 23.5], [1.622, 1.884, 25.103], [-3.219, 6.675, 25.093], [-0.818, 4.41, 25.078], [-1.784, 0.988, 25.06], [-4.133, 3.418, 25.095], [-5.915, 4.031, 26.76], [-2.716, 4.812, 26.664], [-0.314, 2.439, 26.616], [2.909, 3.24, 26.74], [0.487, 5.635, 26.779]]}}, {"contact_face": "(0001)", "contact_strains_percent": [-0.6, -4.4], "area_angstrom2": 80.5, "formula": "Ge78Nb45S56", "electron_barrier_eV": 0.3, "hole_barrier_eV": 0.36, "interface_energy_J_per_m2": 0.37, "k_mesh": [6, 2, 1], "largest_force_eV_per_angstrom": 0.104, "relaxation_settled": true, "thickest_mixed_layer_angstrom": 0.4, "contact_atoms": 101, "contact_atoms_over_3.6_angstrom_from_the_semiconductors": 87, "structure_from_the_learned_potential": {"lattice_angstrom": [[4.013, 4.013, 0.0], [-12.04, 8.027, 0.0], [-0.837, -2.416, 42.89]], "species": ["Nb", "Nb", "Nb", "Nb", "Nb", "Nb", "Nb", "Nb", "Nb", "S", "S", "S", "S", "S", "S", "S", "S", "S", "Ge", "Ge", "Ge", "Ge", "S", "Ge", "Ge", "Ge", "Ge", "Ge", "Ge", "Ge", "Ge", "Ge", "Ge", "Ge", "Ge", "Ge", "Ge", "Ge", "Ge", "Ge", "Ge", "Ge", "Ge", "Ge", "Ge", "Ge", "Ge", "Ge", "Ge", "Ge", "Ge", "Ge", "Ge", "Ge", "Ge", "Ge", "Ge", "Ge", "Ge", "Ge", "Ge", "Ge", "Ge", "Ge", "Ge", "Ge", "Ge", "Ge", "Ge", "Ge", "Ge", "Ge", "Ge", "Ge", "Ge", "Ge", "Ge", "Ge", "Ge", "Ge", "Ge", "Ge", "Ge", "Ge", "Ge", "Ge", "Ge", "Ge", "Ge", "Ge", "Ge", "Ge", "Ge", "S", "Ge", "Ge", "Ge", "Ge", "S", "S", "S", "S", "S", "S", "S", "S", "S", "Nb", "Nb", "Nb", "Nb", "Nb", "Nb", "Nb", "Nb", "Nb", "S", "S", "S", "S", "S", "S", "S", "S", "S", "Nb", "Nb", "Nb", "Nb", "Nb", "Nb", "Nb", "Nb", "Nb", "S", "S", "S", "S", "S", "S", "S", "S", "S", "Nb", "Nb", "Nb", "Nb", "Nb", "Nb", "Nb", "Nb", "Nb", "S", "S", "S", "S", "S", "S", "S", "S", "S", "Nb", "Nb", "Nb", "Nb", "Nb", "Nb", "Nb", "Nb", "Nb", "S", "S", "S", "S", "S", "S", "S", "S", "S"], "cartesian_positions_angstrom": [[-0.805, 5.185, -15.272], [-3.073, 7.448, -15.267], [-1.454, 2.322, -15.232], [-3.662, 4.554, -15.216], [1.475, 2.991, -15.228], [-5.278, 9.704, -15.219], [-11.335, 8.008, -15.199], [-8.254, 8.898, -15.19], [-5.946, 6.807, -15.18], [-1.127, 7.124, -13.827], [1.109, 4.911, -13.791], [-7.389, 5.345, -13.743], [-8.682, 10.693, -13.656], [-9.57, 7.549, -13.609], [0.191, 1.742, -13.584], [-4.225, 6.214, -13.551], [-6.502, 8.472, -13.513], [-2.001, 3.984, -13.534], [-3.881, 9.25, -11.379], [-8.139, 10.826, -11.308], [-0.113, 1.337, -11.237], [-3.889, 6.698, -11.231], [0.011, 6.062, -11.08], [-5.999, 10.034, -10.187], [-5.947, 6.008, -10.017], [1.937, 2.015, -9.995], [-2.114, 1.979, -9.862], [-1.879, 6.062, -9.864], [-6.097, 8.065, -8.638], [-9.94, 7.987, -8.629], [-1.996, 4.02, -8.495], [1.932, 3.964, -8.474], [-5.938, 4.075, -8.477], [-12.003, 7.996, -7.179], [-4.042, 8.06, -7.181], [-8.018, 8.03, -7.108], [-3.975, 4.038, -7.047], [-0.027, 3.999, -7.039], [0.0, 1.958, -5.686], [-8.029, 6.016, -5.692], [-8.021, 10.041, -5.691], [0.001, 6.026, -5.656], [-4.01, 6.075, -5.687], [-6.02, 10.033, -4.257], [-2.007, 6.02, -4.257], [-6.02, 6.02, -4.257], [2.007, 2.007, -4.257], [-2.007, 2.007, -4.257], [-10.033, 8.027, -2.838], [-2.007, 8.027, -2.838], [-6.02, 8.027, -2.838], [2.007, 4.013, -2.838], [-2.007, 4.013, -2.838], [-4.013, 8.027, -1.419], [0.0, 4.013, -1.419], [-4.013, 4.013, -1.419], [-8.027, 8.027, -1.419], [4.013, 4.013, -1.419], [-8.027, 6.02, 0.0], [0.0, 6.02, 0.0], [-4.013, 6.02, 0.0], [-8.027, 10.033, 0.0], [0.0, 2.007, 0.0], [-2.007, 6.02, 1.419], [2.007, 2.007, 1.419], [-2.007, 2.007, 1.419], [-6.02, 6.02, 1.419], [-6.02, 10.033, 1.419], [-2.007, 8.027, 2.838], [2.007, 4.013, 2.838], [-2.007, 4.013, 2.838], [-6.02, 8.027, 2.838], [-10.033, 8.027, 2.838], [0.0, 4.013, 4.257], [-8.027, 8.027, 4.257], [4.013, 4.013, 4.257], [-4.013, 4.013, 4.257], [-4.013, 8.027, 4.257], [-0.033, 6.034, 5.731], [-8.069, 10.028, 5.648], [0.031, 2.01, 5.648], [-4.016, 6.019, 5.679], [-7.998, 6.005, 5.729], [-6.091, 9.983, 7.048], [-1.944, 2.056, 7.056], [-10.042, 10.03, 7.102], [-5.945, 5.983, 7.198], [-2.09, 6.058, 7.199], [2.107, 4.049, 8.455], [-10.153, 7.983, 8.457], [-6.09, 8.038, 8.573], [-1.947, 4.004, 8.581], [-2.012, 8.028, 8.749], [-8.039, 12.003, 9.665], [-8.137, 7.346, 9.809], [0.102, 4.69, 9.82], [-4.136, 8.806, 9.916], [-3.903, 3.229, 9.924], [-10.021, 10.035, 12.122], [-7.803, 7.8, 12.136], [-0.18, 4.25, 12.154], [-2.466, 6.476, 12.147], [-5.532, 5.538, 12.134], [-4.653, 8.686, 12.278], [-3.366, 3.329, 12.289], [-6.899, 10.914, 12.404], [-1.106, 1.095, 12.401], [-6.058, 7.25, 13.762], [-3.726, 5.19, 13.783], [-0.76, 5.956, 13.788], [-2.809, 8.301, 13.789], [-1.453, 3.036, 13.829], [-8.358, 9.459, 13.803], [-8.97, 6.555, 13.837], [1.452, 3.663, 13.819], [-11.221, 8.837, 13.862], [-1.973, 4.727, 15.66], [1.153, 5.617, 15.548], [-4.185, 6.945, 15.59], [-5.075, 3.821, 15.596], [-6.405, 9.156, 15.546], [-7.284, 6.04, 15.651], [-8.654, 11.387, 15.532], [-9.532, 8.264, 15.69], [0.248, 2.488, 15.689], [-3.808, 5.125, 17.298], [-0.584, 6.1, 17.296], [-5.925, 7.413, 17.292], [-2.872, 8.234, 17.302], [-8.105, 9.701, 17.287], [-9.175, 6.359, 17.325], [1.692, 3.907, 17.286], [-11.454, 8.598, 17.326], [-1.644, 2.836, 17.325], [-3.35, 3.341, 19.051], [-0.214, 4.223, 18.996], [-5.577, 5.561, 19.028], [-2.444, 6.442, 19.039], [-7.798, 7.792, 18.982], [-4.661, 8.664, 19.059], [-10.028, 10.022, 18.969], [-6.893, 10.905, 19.06], [-1.111, 1.104, 19.06], [-3.785, 5.123, 20.741], [-0.632, 6.031, 20.746], [-6.022, 7.344, 20.732], [-2.843, 8.274, 20.752], [-8.242, 9.581, 20.73], [-9.083, 6.491, 20.746], [1.581, 3.791, 20.737], [-11.324, 8.716, 20.743], [-1.534, 2.904, 20.743], [-1.961, 4.71, 22.424], [1.166, 5.6, 22.497], [-4.202, 6.949, 22.42], [-5.078, 3.812, 22.508], [-6.422, 9.182, 22.426], [-7.3, 6.043, 22.476], [-8.647, 11.4, 22.458], [-9.521, 8.267, 22.443], [0.282, 2.47, 22.43], [-3.675, 5.251, 24.152], [-0.752, 5.917, 24.194], [-5.961, 7.443, 24.168], [-2.968, 8.166, 24.191], [-8.237, 9.574, 24.181], [-9.121, 6.451, 24.19], [1.509, 3.707, 24.186], [-11.255, 8.738, 24.167], [-1.419, 2.996, 24.157], [-3.337, 3.337, 25.789], [-0.2, 4.226, 25.94], [-5.592, 5.568, 25.803], [-2.452, 6.459, 25.949], [-7.806, 7.792, 25.854], [-4.677, 8.675, 25.919], [-10.017, 10.008, 25.907], [-6.89, 10.895, 25.852], [-1.08, 1.09, 25.804]]}, "structure_relaxed_in_r2scan": {"lattice_angstrom": [[4.013, 4.013, 0.0], [-12.04, 8.027, 0.0], [-0.607, -2.256, 42.6]], "species": ["Nb", "Nb", "Nb", "Nb", "Nb", "Nb", "Nb", "Nb", "Nb", "S", "S", "S", "S", "S", "S", "S", "S", "S", "Ge", "Ge", "Ge", "Ge", "S", "Ge", "Ge", "Ge", "Ge", "Ge", "Ge", "Ge", "Ge", "Ge", "Ge", "Ge", "Ge", "Ge", "Ge", "Ge", "Ge", "Ge", "Ge", "Ge", "Ge", "Ge", "Ge", "Ge", "Ge", "Ge", "Ge", "Ge", "Ge", "Ge", "Ge", "Ge", "Ge", "Ge", "Ge", "Ge", "Ge", "Ge", "Ge", "Ge", "Ge", "Ge", "Ge", "Ge", "Ge", "Ge", "Ge", "Ge", "Ge", "Ge", "Ge", "Ge", "Ge", "Ge", "Ge", "Ge", "Ge", "Ge", "Ge", "Ge", "Ge", "Ge", "Ge", "Ge", "Ge", "Ge", "Ge", "Ge", "Ge", "Ge", "Ge", "S", "Ge", "Ge", "Ge", "Ge", "S", "S", "S", "S", "S", "S", "S", "S", "S", "Nb", "Nb", "Nb", "Nb", "Nb", "Nb", "Nb", "Nb", "Nb", "S", "S", "S", "S", "S", "S", "S", "S", "S", "Nb", "Nb", "Nb", "Nb", "Nb", "Nb", "Nb", "Nb", "Nb", "S", "S", "S", "S", "S", "S", "S", "S", "S", "Nb", "Nb", "Nb", "Nb", "Nb", "Nb", "Nb", "Nb", "Nb", "S", "S", "S", "S", "S", "S", "S", "S", "S", "Nb", "Nb", "Nb", "Nb", "Nb", "Nb", "Nb", "Nb", "Nb", "S", "S", "S", "S", "S", "S", "S", "S", "S"], "cartesian_positions_angstrom": [[-0.885, 5.08, -15.126], [-3.222, 7.271, -15.188], [-1.729, 2.076, -15.127], [-3.83, 4.448, -15.095], [1.312, 3.042, -15.168], [-5.571, 9.603, -15.177], [-11.667, 7.858, -15.154], [-8.384, 8.942, -15.113], [-6.049, 6.79, -15.098], [-1.321, 7.036, -13.69], [0.929, 4.804, -13.549], [-7.581, 5.274, -13.729], [-8.866, 10.628, -13.492], [-9.785, 7.487, -13.629], [0.052, 1.664, -13.55], [-4.396, 6.114, -13.428], [-6.716, 8.392, -13.412], [-2.155, 3.871, -13.449], [-3.893, 9.184, -11.358], [-8.098, 10.782, -11.233], [-0.099, 1.278, -11.185], [-3.906, 6.65, -11.165], [-0.002, 6.333, -10.997], [-5.978, 9.99, -10.122], [-5.978, 5.986, -9.982], [1.955, 1.994, -9.969], [-2.119, 1.954, -9.838], [-1.886, 6.042, -9.81], [-6.105, 8.032, -8.586], [-9.942, 7.973, -8.594], [-1.963, 3.981, -8.477], [1.914, 3.942, -8.455], [-5.986, 4.053, -8.441], [-12.013, 7.985, -7.177], [-4.062, 8.047, -7.14], [-8.027, 8.032, -7.074], [-3.98, 4.032, -7.058], [-0.019, 4.0, -6.999], [0.0, 1.949, -5.68], [-8.035, 6.014, -5.68], [-8.025, 10.043, -5.68], [0.003, 6.034, -5.649], [-4.011, 6.053, -5.678], [-6.02, 10.033, -4.257], [-2.007, 6.02, -4.257], [-6.02, 6.02, -4.257], [2.007, 2.007, -4.257], [-2.007, 2.007, -4.257], [-10.033, 8.027, -2.838], [-2.007, 8.027, -2.838], [-6.02, 8.027, -2.838], [2.007, 4.013, -2.838], [-2.007, 4.013, -2.838], [-4.013, 8.027, -1.419], [0.0, 4.013, -1.419], [-4.013, 4.013, -1.419], [-8.027, 8.027, -1.419], [4.013, 4.013, -1.419], [-8.027, 6.02, 0.0], [0.0, 6.02, 0.0], [-4.013, 6.02, 0.0], [-8.027, 10.033, 0.0], [0.0, 2.007, 0.0], [-2.007, 6.02, 1.419], [2.007, 2.007, 1.419], [-2.007, 2.007, 1.419], [-6.02, 6.02, 1.419], [-6.02, 10.033, 1.419], [-2.007, 8.027, 2.838], [2.007, 4.013, 2.838], [-2.007, 4.013, 2.838], [-6.02, 8.027, 2.838], [-10.033, 8.027, 2.838], [0.0, 4.013, 4.257], [-8.027, 8.027, 4.257], [4.013, 4.013, 4.257], [-4.013, 4.013, 4.257], [-4.013, 8.027, 4.257], [-0.032, 6.038, 5.725], [-8.06, 10.026, 5.643], [0.029, 2.011, 5.627], [-4.021, 6.018, 5.664], [-7.995, 6.007, 5.714], [-6.069, 9.978, 7.033], [-1.94, 2.064, 7.033], [-10.047, 10.04, 7.084], [-5.953, 6.0, 7.167], [-2.092, 6.064, 7.165], [2.125, 4.057, 8.419], [-10.164, 7.984, 8.411], [-6.079, 8.04, 8.57], [-1.95, 4.017, 8.54], [-2.042, 8.047, 8.706], [-8.03, 11.906, 9.63], [-8.149, 7.36, 9.761], [0.105, 4.709, 9.756], [-4.148, 8.838, 9.929], [-3.928, 3.231, 9.814], [-10.005, 10.098, 12.023], [-7.751, 7.852, 12.05], [-0.191, 4.307, 12.1], [-2.413, 6.508, 12.138], [-5.471, 5.576, 12.01], [-4.595, 8.717, 12.292], [-3.312, 3.37, 12.131], [-6.837, 10.951, 12.349], [-1.076, 1.129, 12.251], [-6.057, 7.184, 13.702], [-3.735, 5.138, 13.702], [-0.617, 6.134, 13.746], [-2.636, 8.353, 13.742], [-1.43, 2.996, 13.752], [-8.376, 9.5, 13.707], [-8.906, 6.682, 13.804], [1.479, 3.753, 13.722], [-11.225, 8.912, 13.77], [-1.898, 4.769, 15.484], [1.216, 5.673, 15.451], [-4.133, 7.001, 15.39], [-5.036, 3.884, 15.584], [-6.392, 9.21, 15.385], [-7.246, 6.101, 15.642], [-8.631, 11.447, 15.381], [-9.505, 8.319, 15.629], [0.304, 2.533, 15.568], [-3.582, 5.24, 17.176], [-0.613, 6.046, 17.199], [-5.749, 7.578, 17.168], [-2.946, 8.147, 17.227], [-8.058, 9.843, 17.163], [-9.226, 6.35, 17.236], [1.656, 3.975, 17.179], [-11.458, 8.623, 17.192], [-1.526, 2.927, 17.206], [-3.297, 3.382, 18.856], [-0.186, 4.278, 18.894], [-5.512, 5.61, 18.776], [-2.398, 6.499, 19.008], [-7.748, 7.86, 18.751], [-4.61, 8.74, 19.064], [-10.013, 10.079, 18.78], [-6.859, 10.974, 19.018], [-1.079, 1.148, 18.94], [-3.8, 5.03, 20.583], [-0.509, 6.141, 20.61], [-6.129, 7.254, 20.547], [-2.623, 8.446, 20.644], [-8.374, 9.53, 20.571], [-8.908, 6.701, 20.639], [1.579, 3.831, 20.61], [-11.26, 8.895, 20.608], [-1.49, 2.939, 20.609], [-1.901, 4.773, 22.237], [1.224, 5.666, 22.349], [-4.148, 6.987, 22.174], [-5.017, 3.87, 22.453], [-6.391, 9.225, 22.134], [-7.265, 6.094, 22.442], [-8.611, 11.462, 22.217], [-9.505, 8.334, 22.404], [0.316, 2.54, 22.324], [-3.537, 5.346, 23.999], [-0.666, 5.929, 24.031], [-5.796, 7.612, 23.966], [-2.978, 8.135, 24.053], [-8.11, 9.774, 23.972], [-9.258, 6.398, 24.013], [1.62, 3.85, 24.02], [-11.375, 8.72, 24.002], [-1.39, 3.021, 24.025], [-3.292, 3.388, 25.615], [-0.167, 4.28, 25.782], [-5.523, 5.63, 25.556], [-2.377, 6.522, 25.842], [-7.766, 7.85, 25.566], [-4.623, 8.755, 25.829], [-9.992, 10.06, 25.65], [-6.87, 10.952, 25.751], [-1.073, 1.157, 25.696]]}}], "notes_on_the_results": {"notes": ["the search could add or remove atoms at the chemical potentials given, as if from a reservoir, and the interface energy includes what that gained; had the two crystals been their only source, with pure elements left over, the same cells would give 1.52 J/m², or less if those elements reacted in turn"]}, "run_times": ["structure search with the learned potential PET-MAD, 2 runs (106 to 179 atoms): 443 to 690 s each on 16 vCPUs (AMD EPYC, Intel Xeon).", "r²SCAN relaxation in our DFT code, 2 runs (106 to 179 atoms): 360 to 745 s each on 16 vCPUs (AMD EPYC).", "r²SCAN single point in our DFT code (106 atoms): 1,838 s on 16 vCPUs (Intel Xeon).", "r²SCAN single point in our DFT code (179 atoms): 109 s on 60 vCPUs (AMD EPYC)."]}